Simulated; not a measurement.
{"formula": "LaPd4CuIn2", "space_group": "R-3m", "property": "Bader charges", "method": {"name": "r²SCAN, with Bader's analysis of the density", "program": "our DFT code", "known_error": "In our tests on over 100 crystals, our DFT code's and VASP's mean charges of an element differed by 0.01 e in the median, and by about 0.3 e at most, in perchlorates, where our DFT code's match a calculation with all the electrons."}, "notes": ["Sites are numbered by element in the order of the structure's list, and are given only where an element's atoms differ by 0.05 e or more.", "A Bader charge is not an oxidation state: in a salt it's usually smaller, and in an alloy it also counts how the atoms share the space.", "Our own script averages the atoms' charges, and gives any maximum of the density on a bond between two like atoms of a non-metal or metalloid to those atoms.", "Electrons between the atoms, as in an electride, count as an atom's unless the density has a maximum there."], "values": {"mean_charges_e": {"La": 1.58, "Pd": -0.7, "Cu": 0.19, "In": 0.52}, "charges_of_unlike_sites_e": {"Pd1": -0.49, "Pd2": -0.91}, "mean_basin_volumes_Å3": {"La": 22.8, "Pd": 20.4, "Cu": 12.1, "In": 17.6}}, "structure": {"cell": {"a": 4.464, "c": 26.395}, "sites": [["La", "3a", 0, 0, 0], ["Pd", "6c", 0, 0, 0.1324], ["Pd", "6c", 0, 0, 0.4026], ["Cu", "3b", 0, 0, 0.5], ["In", "6c", 0, 0, 0.2359]], "relaxed_in": "r²SCAN", "starting_structure": "a calculated one from the Alexandria database"}, "ground_state": {"method": "r²SCAN", "program": "our DFT code", "energy_above_hull_meV_per_atom": 74, "magnetic_order": "none"}, "run_times": {"this_property": ["Our DFT code, r²SCAN single point with Bader charges (8 atoms, 722 k-points): 35 s on 4 vCPUs (AMD EPYC)."]}}